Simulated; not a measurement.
{"title": "HCl breaking the Si–N back bond (to *N) of (*N)₂(*NH)SiH, on β-Si₃N₄(0001) with 6.0 Si–H and 6.0 NH per nm²", "sort": "cleavage of a back bond", "process": "chemical etching, by neutral molecules or atoms in a vacuum, with no ions, light or solvent", "equation": "(*N)₂(*NH)SiH + HCl(g) → (*N)(*NH)SiHCl + *NH", "notation": "A star marks an atom that is bound to the rest of the solid, a dot a dangling bond, and (g) one molecule or atom in the gas.", "surface": "β-Si₃N₄(0001) with 6.0 Si–H and 6.0 NH per nm².", "molecules": ["HCl, hydrogen chloride"], "series": [{"series": "A molecule breaks one of a surface atom's bonds (the proton's relay: none; the surface: β-Si₃N₄(0001) with 6.0 Si–H and 6.0 NH per nm²; the site: 1; the bond: to *N (a back bond); the atom's end groups: H; the atom's bonds to the solid: 3)", "what_changes": "the etchant", "here": "HCl"}, {"series": "A molecule breaks one of a surface atom's bonds (the etchant: HCl; the proton's relay: none; the surface: β-Si₃N₄(0001) with 6.0 Si–H and 6.0 NH per nm²; the site: 1; the atom's end groups: H; the atom's bonds to the solid: 3; the kind of bond: one to the solid)", "what_changes": "the bond", "here": "to *N (a back bond)"}, {"series": "A molecule breaks one of a surface atom's bonds (the etchant: HCl; the proton's relay: none; the atom's end groups: H; the atom's bonds to the solid: 3; the kind of bond: one to the solid)", "what_changes": "the surface and its site, and where an atom has unlike bonds the one that breaks", "here": "β-Si₃N₄(0001) with 6.0 Si–H and 6.0 NH per nm²; site 1; (*N)₂(*NH)SiH; bond to *N (a back bond)"}], "method": {"slab": "The slab was cut from the bulk crystal, with five atomic planes. Its lowest layers are held at the bulk's places, and their cut bonds are capped with H. Its top was annealed with the learned potential PET-MAD-S 1.6, and r²SCAN+rVV10 then chose among several forms. For this record DFT relaxed all but the 60 held atoms of the slab's 141 (Si₄₅N₆₀H₃₆), in a periodic cell of 13.16 by 13.16 Å at 120° (1.50 nm²) that is 25 Å high. The cell's sides and the held atoms' places were set beforehand, with our DFT code, another plane-wave PAW code.", "dft": "Plane-wave PAW DFT in VASP 6.6.1, with a cutoff of 500 eV, the Γ point alone, Gaussian smearing of 0.01 eV and a dipole correction. Each gas is one molecule in a box, at the same cutoff. The PAW datasets are VASP's Cl_h, H_GW, N_GW_new and Si, whose projectors are applied in real space on slabs. Structures were converged on r²SCAN+rVV10's own forces, to 0.03 eV/Å unless a doubt says otherwise, by our optimiser, in which a learned potential only chooses the next point. Each energy is then a single point from a fresh start, with its total moment held at a whole number. Where a closed shell on a slab had orbitals that polarise easily, or a narrow gap, a start with opposed moments was tried too, and a triplet if that won, if the gap was narrow or, in r²SCAN+rVV10, if one atom had filled and empty levels close together. A molecule with a small gap was tried at other total moments. Other methods began from r²SCAN+rVV10's moments, and on a slab kept an open shell's total. The lowest state is given, and that search can miss a lower one. The values in HSE06-D3(BJ), rev-vdW-DF2 and RPBE are such single points on r²SCAN+rVV10's structures, and not those methods' own minima or saddles. RPBE has no dispersion term, so can put a state that dispersion binds, as it does a large adsorbed molecule, far too high. Short launches in RPBE start each run, seed its spins, and print the charges of r²SCAN+rVV10's orbitals, which they then hold still. Their energies and forces, of which VASP can warn, aren't used. HSE06's exact exchange is on VASP's coarser grid (PRECFOCK = Fast), which by an estimate puts about 1% of such cases off by 0.02 to 0.05 eV, or over 10% of a small value.", "search": "Paths were searched with the potential PET-MAD (PET-MAD-S 1.6, learned from r²SCAN without spin), with D3(BJ) added. From 2 choices of reacting atoms it relaxed 96 poses with the bonds half made, tried to climb from 3 of them to saddles, and drove the bonds from 10 other starts, and found 7 paths, repeats included. 3 of the lowest paths were then tried in DFT. The record gives one that runs downhill from the gas if there is one, and otherwise the lowest, preferring those without side reactions. Each saddle has a negative curvature in DFT, and was followed down on both sides. A lower path, or another reaction altogether, may exist. Any barrier between the gas and the path's start wasn't searched for in DFT. Beside those counts, a second search from 22 new starts, with another learned potential, offered DFT one further path. The lowest product was also sought by a second search, from new starts. Adsorbed forms were then sought again, by 114 relaxations on PET-MAD, this time also keeping those in which a proton passes to a base. DFT relaxed none of the new forms. DFT also relaxed an adsorbed form that an earlier search had met on this surface, for this step or another. That gave the adsorbed complex.", "clusters": "A value “on a cluster” is the slab's in HSE06-D3(BJ), plus the named method's less HSE06-D3(BJ)'s on H19ClN4Si6, which is cut from each structure around the reacting atoms, with H on its 12 cut bonds. A gas is its own cluster. Those runs are PySCF's, all-electron and scalar-relativistic (X2C), with density fitting and no counterpoise correction. The functionals are in x2c-TZVPPall with added diffuse functions, and the VV10 and rVV10 terms are evaluated on densities that were converged without them. Whatever the cluster leaves out, such as most of a molecule's binding by dispersion, stays the hybrid's. As a test of the cut, the change from r²SCAN+rVV10 to HSE06-D3(BJ) in the barrier differs by 0.00 eV between cluster and slab, or 0% of that value. In six steps of deposition, ωB97M-V's values on a cluster lay a mean 0.07 eV (6%) from its values on the whole slab in our DFT code, mostly binding more, and 0.19 eV (25%) for one adsorption.", "zero_point_terms": "They are harmonic, from the vibrations of 12 atoms at and around the reacting bonds, with all the others held. DFT's are from central differences of 0.03 Å, which soften the turning of an X–H, so that a free H₂'s or HF's reads up to about 200i cm⁻¹. "}, "known_errors": ["Where 17 saddles from the same search were set against experiments, mostly for small molecules on silicon and metals, r²SCAN+rVV10's energy from the gas was off by 0.38 eV on average (70% of their mean size), and too low in 16. Against seven measured activation energies of eliminations from silanes, halodisilanes and germanes in the gas, r²SCAN+rVV10 with zero-point terms was off by 0.18 eV on average (8%), and missed our mark on the changes between like reactions (0.28 eV off, or about 100% of their mean size). On those molecules ωB97M-V (7%) and CCSD(T) (5%) met our marks. The highest step of one atom's removal didn't predict the measured activation energies of eight whole etches of Si and SiO₂, and missed our mark. Three of those, all by halogens or their atoms, had a stage for which no path to a stable product was found, and the other five were off by 0.8 eV on average (about 80%). These checks, and any counts of repeated searches, are from calculations in our DFT code, another code. The quickest 26 of 28 steps that were searched afresh in both codes had the same sort of outcome, though in one a search found only a part of the path. Their r²SCAN+rVV10 barriers and other energies differed by a mean 0.018 eV (under 2%), and by at most 0.05 eV but for two reaction energies (0.13 and 0.28 eV), whose searches probably found different products. The other 2 weren't compared.", "In a random 44 steps with a whole barrier, a harder search from another seed moved that by a mean 0.04 eV (3%), and lowered no highest saddle by over 0.05 eV, but in two it found only a barrier 0.3 or 0.5 eV (5 or 48%) higher. Of eight with a partial or stray path, it lowered one by 1.05 eV (75% of those barriers' mean). Of 11 with no barrier, it gave a saddle in one. ", "Energies are electronic ones, extrapolated to no smearing, with no zero-point, thermal or entropy terms and no spin–orbit coupling. They hold for this slab and coverage, and the slab's size wasn't varied for this case.", "A lower adsorbed form may still lie nearby. "], "doubts": ["The crystal's own narrow channels run straight through the slab, to its held back."], "reacting_bonds": {"mechanism_searched": "The reacting Si atom gains Cl, and the N atom from which it parts gains H.", "site_and_mechanism": "directly", "bonds_to_form": ["Si85–Cl142", "N94–H143"], "bonds_to_break": ["Cl142–H143", "Si85–N94"]}, "outcome": "One saddle was found on the path.", "values": [{"quantity": "barrier", "definition": "The energy of the saddle less that of the adsorbed complex. The path itself starts 0.15 eV above the latter, and no barrier between those two was calculated.", "eV": {"r²SCAN+rVV10": 1.41, "HSE06-D3(BJ)": 1.42, "rev-vdW-DF2": 1.4, "RPBE": 1.36, "ωB97M-V on a cluster": 1.33}, "agreement": "The slab's 3 methods with dispersion span 0.02 eV, or 1% of r²SCAN+rVV10's value.", "zero_point_term_to_add_eV": {"r²SCAN+rVV10": -0.01}}, {"quantity": "saddle's energy from the gas", "definition": "The energy of the saddle less that of the reactants apart. It's negative where the saddle lies below the gas's level.", "eV": {"r²SCAN+rVV10": 0.92, "HSE06-D3(BJ)": 0.88, "rev-vdW-DF2": 0.9, "RPBE": 1.45, "ωB97M-V on a cluster": 0.91}, "agreement": "The slab's 3 methods with dispersion agree on the sign, and span 0.04 eV, or 4% of r²SCAN+rVV10's value. RPBE, without dispersion, has the same sign as r²SCAN+rVV10.", "zero_point_term_to_add_eV": {"r²SCAN+rVV10": 0.14}}, {"quantity": "reverse barrier", "definition": "The energy of the saddle less that of the path's end.", "eV": {"r²SCAN+rVV10": 0.1, "HSE06-D3(BJ)": 0.1, "rev-vdW-DF2": 0.13, "RPBE": 0.18, "ωB97M-V on a cluster": 0.03}, "agreement": "The slab's 3 methods with dispersion span 0.03 eV.", "zero_point_term_to_add_eV": {"r²SCAN+rVV10": -0.02}}, {"quantity": "largest rise", "definition": "Each method's own largest rise from one state to a later one, between the reactants and the products, among the states that it calculated. In r²SCAN+rVV10 it's from the adsorbed complex to the saddle.", "eV": {"r²SCAN+rVV10": 1.41, "HSE06-D3(BJ)": 1.42, "rev-vdW-DF2": 1.4, "RPBE": 1.45, "ωB97M-V on a cluster": 1.33}, "agreement": "The slab's 3 methods with dispersion span 0.02 eV, or 1% of r²SCAN+rVV10's value.", "zero_point_term_to_add_eV": {"r²SCAN+rVV10": -0.01}}, {"quantity": "adsorption energy", "definition": "The energy of the adsorbed complex less that of the reactants apart. It's negative where the gas binds, and includes a proton's move to a base. Only places near the reacting sites were searched.", "eV": {"r²SCAN+rVV10": -0.49, "HSE06-D3(BJ)": -0.54, "rev-vdW-DF2": -0.49, "RPBE": 0.08, "ωB97M-V on a cluster": -0.42}, "agreement": "The slab's 3 methods with dispersion agree on the sign, and span 0.05 eV, or 10% of r²SCAN+rVV10's value. RPBE, without dispersion, has the opposite sign to r²SCAN+rVV10.", "zero_point_term_to_add_eV": {"r²SCAN+rVV10": 0.14}}, {"quantity": "reaction energy", "definition": "The energy of the path's end less that of the reactants apart. It's negative where the step releases energy. The product is the minimum in which this path ends, and may not be the lowest.", "eV": {"r²SCAN+rVV10": 0.82, "HSE06-D3(BJ)": 0.78, "rev-vdW-DF2": 0.78, "RPBE": 1.26, "ωB97M-V on a cluster": 0.88}, "agreement": "The slab's 3 methods with dispersion agree on the sign, and span 0.04 eV, or 5% of r²SCAN+rVV10's value. RPBE, without dispersion, has the same sign as r²SCAN+rVV10.", "zero_point_term_to_add_eV": {"r²SCAN+rVV10": 0.15}}, {"quantity": "reaction energy to the lowest product found", "definition": "The same equation's energy, to the lowest product of a separate search over sites and conformers, which a learned potential proposed and DFT relaxed. No path to that product was calculated. This case's series take this value. Its route or site: directly. In it N79 is bonded to H143, Si43 and Si67; Si85 is bonded to H133, N94, N99 and Cl142; Cl142 is bonded to Si85; H143 is bonded to N79.", "eV": {"r²SCAN+rVV10": 0.02, "HSE06-D3(BJ)": 0.02, "rev-vdW-DF2": 0.06, "RPBE": 0.35}, "agreement": "The slab's 3 methods with dispersion agree on the sign, and span 0.04 eV."}], "rate_constants": {"about": "log₁₀ of rates in s⁻¹ over one saddle at one site, by harmonic transition-state theory. Each takes its method's energies, and r²SCAN+rVV10's quantum vibrations of the atoms that the zero-point terms cover, with those under 50 cm⁻¹ raised to that. The spread is that of the methods with dispersion. It isn't the whole error, since tunnelling, other paths, anharmonic motion and the other atoms' entropy are left out. None is given where a barrier is too low for the theory, or from a molecule that the method binds by under 3kT. They haven't been checked against measurements, and aren't rates of growth or etching.", "tables": [{"of": "From the gas over the saddle. It's for a free site and an ideal gas at 1 Torr, and holds while adsorbed molecules mostly desorb again. None is given where they would mostly fill the site.", "rates": [{"celsius": 25, "log10_per_second": {"r²SCAN+rVV10": -15.3, "HSE06-D3(BJ)": -14.7, "rev-vdW-DF2": -15.1, "RPBE": -24.2, "ωB97M-V on a cluster": -15.2}, "spread_in_decades": 0.6}, {"celsius": 250, "log10_per_second": {"r²SCAN+rVV10": -7.7, "HSE06-D3(BJ)": -7.3, "rev-vdW-DF2": -7.6, "RPBE": -12.8, "ωB97M-V on a cluster": -7.7}, "spread_in_decades": 0.4}, {"celsius": 600, "log10_per_second": {"r²SCAN+rVV10": -3.6, "HSE06-D3(BJ)": -3.4, "rev-vdW-DF2": -3.5, "RPBE": -6.6, "ωB97M-V on a cluster": -3.6}, "spread_in_decades": 0.2}]}, {"of": "From the adsorbed complex over the saddle. The molecule can desorb instead, so this doesn't rank gases by how readily they react.", "rates": [{"celsius": 25, "log10_per_second": {"r²SCAN+rVV10": -11.2, "HSE06-D3(BJ)": -11.3, "rev-vdW-DF2": -11.0, "RPBE": null, "ωB97M-V on a cluster": -9.9}, "spread_in_decades": 1.4}, {"celsius": 250, "log10_per_second": {"r²SCAN+rVV10": -0.8, "HSE06-D3(BJ)": -0.9, "rev-vdW-DF2": -0.7, "RPBE": null, "ωB97M-V on a cluster": -0.1}, "spread_in_decades": 0.8}, {"celsius": 600, "log10_per_second": {"r²SCAN+rVV10": 4.8, "HSE06-D3(BJ)": 4.7, "rev-vdW-DF2": 4.8, "RPBE": null, "ωB97M-V on a cluster": 5.2}, "spread_in_decades": 0.5}]}, {"of": "Backwards from the path's end over the saddle. ", "rates": [{"celsius": 25, "log10_per_second": {"r²SCAN+rVV10": 11.2, "HSE06-D3(BJ)": 11.2, "rev-vdW-DF2": 10.7, "RPBE": 9.8, "ωB97M-V on a cluster": null}}, {"celsius": 250, "log10_per_second": {"r²SCAN+rVV10": 11.9, "HSE06-D3(BJ)": 11.9, "rev-vdW-DF2": 11.6, "RPBE": 11.1, "ωB97M-V on a cluster": null}}, {"celsius": 600, "log10_per_second": {"r²SCAN+rVV10": 12.2, "HSE06-D3(BJ)": 12.3, "rev-vdW-DF2": 12.1, "RPBE": 11.8, "ωB97M-V on a cluster": null}}]}]}, "notes": ["In the adsorbed complex a proton is already shared or has passed to a base, and no other bond has changed. That is the lowest state found before the highest saddle."], "states": {"about": "All of these are r²SCAN+rVV10's, unless a key names another method. An atom's number is its place in the cell, and a bonded neighbour is any atom within about 1.3 times the sum of the covalent radii, which at a saddle can be a mere contact. Energies count from the surface before the step, with any arriving gas far away. An imaginary wavenumber is from DFT's curvature along a direction that the optimiser's model gave, so its size is roughly a lower limit. Stiff vibrations are the harmonic ones above 1300 cm⁻¹, of the atoms around the reacting bonds alone. A slab's gap and edges are those of the whole thin slab at its k-points, surface states and underside included, so they aren't the material's own. Where a molecule has no bound empty level, its LUMO is a state of its box. The dipole is the whole cell's, and is positive where its positive end is on top. Bader's charges are from VASP's smooth valence density, in basins that critic2 found, and in tests lay up to 0.23 e from those of our DFT code (about 6% of Si's, and 10% of H's). ", "in_order": [{"state": "the surface before the step", "is": "a minimum", "lengths_Å": {"Si85–N94": 1.73}, "stiff_vibrations_per_cm": [2215, 2216, 2221, 3538], "bonded_neighbours_Å": {"Si85": "H133 1.48, N99 1.71, N94 1.73, N79 1.73", "N94": "Si85 1.73, Si91 1.73, Si88 1.73"}, "bader_charges_e": {"Si85": 2.99, "N94": -2.33}, "gap_eV": {"r²SCAN+rVV10": 4.52, "HSE06-D3(BJ)": 4.92}, "band_edges_from_the_vacuum_eV": {"r²SCAN+rVV10": {"highest_filled": -5.15, "lowest_empty": -0.63}, "HSE06-D3(BJ)": {"highest_filled": -5.74, "lowest_empty": -0.82}}, "dipole_e_Å": -0.03}, {"state": "the arriving gas", "is": "a molecule of HCl", "lengths_Å": {"Cl142–H143": 1.28}, "stiff_vibrations_per_cm": [2979], "bonded_neighbours_Å": {"Cl142": "H143 1.28", "H143": "Cl142 1.28"}, "bader_charges_e": {"Cl142": -0.3, "H143": 0.3}, "homo_lumo_gap_eV": {"r²SCAN+rVV10": 7.79, "HSE06-D3(BJ)": 8.3}}, {"state": "the adsorbed complex", "is": "a minimum off the path, the lowest that was found before the step's heavy atoms react, which may lie at another site", "energy_eV": -0.49, "lengths_Å": {"Cl142–H143": 3.21, "H143–N99": 1.03, "Cl142–H132": 1.92}, "stiff_vibrations_per_cm": [1515, 2227, 2248, 2276, 2319, 3347], "bonded_neighbours_Å": {"N99": "H143 1.03, H132 1.10, Si85 1.83, Si72 1.83", "H132": "N99 1.10", "Cl142": "none", "H143": "N99 1.03"}, "bader_charges_e": {"N99": -1.83, "H132": 0.52, "Cl142": -0.76, "H143": 0.47, "sum over the atoms from the gas": -0.29}, "gap_eV": {"r²SCAN+rVV10": 4.54, "HSE06-D3(BJ)": 4.91}, "dipole_e_Å": -0.76, "other_bonds_since_the_reactants": "N99–H143 formed"}, {"state": "the path's start", "is": "a minimum", "energy_eV": -0.35, "lengths_Å": {"Si85–Cl142": 3.78, "N94–H143": 1.84, "Cl142–H143": 1.33, "Si85–N94": 1.75}}, {"state": "the saddle", "is": "a saddle", "energy_eV": 0.92, "lengths_Å": {"Si85–Cl142": 2.22, "N94–H143": 1.02, "Cl142–H143": 3.77, "Si85–N94": 2.5}, "angles_deg": {"H143–Cl142–Si85": 41, "N94–Si85–Cl142": 127, "Cl142–H143–N94": 109, "Si85–N94–H143": 82}, "stiff_vibrations_per_cm": [2208, 2235, 2240, 3446, 3516], "bonded_neighbours_Å": {"Si85": "H133 1.47, N99 1.71, N79 1.74, Cl142 2.22", "N94": "H143 1.02, Si91 1.75, Si88 1.76", "Cl142": "Si85 2.22", "H143": "N94 1.02"}, "bader_charges_e": {"Si85": 2.88, "N94": -1.96, "Cl142": -0.78, "H143": 0.43, "sum over the atoms from the gas": -0.35}, "gap_eV": {"r²SCAN+rVV10": 4.54, "HSE06-D3(BJ)": 4.96}, "dipole_e_Å": -0.24}, {"state": "the path's end", "is": "a minimum", "energy_eV": 0.82, "lengths_Å": {"Si85–Cl142": 2.24, "N94–H143": 1.01, "Cl142–H143": 3.63, "Si85–N94": 3.2}, "stiff_vibrations_per_cm": [2212, 2217, 2223, 3495, 3517], "bonded_neighbours_Å": {"Si85": "H133 1.47, N99 1.74, N79 1.79, N103 2.15, Cl142 2.24", "N94": "H143 1.01, Si91 1.70, Si88 1.71", "Cl142": "Si85 2.24", "H143": "N94 1.01"}, "bader_charges_e": {"Si85": 2.89, "N94": -2.01, "Cl142": -0.78, "H143": 0.45, "sum over the atoms from the gas": -0.33}, "gap_eV": {"r²SCAN+rVV10": 4.58, "HSE06-D3(BJ)": 4.96}, "dipole_e_Å": -0.42, "other_bonds_since_the_reactants": "Si85–N103 formed"}]}, "structures": {"about": "Positions in Å of the reacting groups and the atoms that hold them, with the vacuum along +z. The minima and saddles are r²SCAN+rVV10's. The slab is periodic in its plane, so two bonded atoms may be printed a cell apart.", "the path's start": "N79 1.99 1.39 11.53; Si85 1.56 2.18 13.00; Si88 3.91 4.05 13.00; Si91 1.11 5.16 13.00; N94 2.19 3.80 13.21; N99 -0.14 2.37 12.95; N103 2.12 -1.06 12.95; H133 2.01 1.39 14.16; Cl142 2.18 3.78 16.38; H143 2.19 3.79 15.05", "the saddle": "N79 1.84 1.25 11.57; Si85 1.30 1.63 13.19; Si88 3.97 4.06 13.03; Si91 1.11 5.23 13.02; N94 2.24 3.93 13.36; N99 -0.15 2.50 12.92; N103 2.21 -1.13 12.93; H133 2.51 1.61 14.01; Cl142 0.40 0.43 14.82; H143 2.16 3.74 14.36", "the path's end": "N79 1.83 1.20 11.52; Si85 1.17 1.08 13.18; Si88 3.99 4.10 13.05; Si91 1.13 5.23 13.06; N94 2.31 4.06 13.40; N99 -0.13 2.21 12.94; N103 2.00 -0.89 12.97; H133 2.31 1.53 14.01; Cl142 0.26 0.26 15.05; H143 2.01 3.19 13.82"}, "run_times": ["search for the lowest product with the learned potential PET-MAD and D3(BJ) (143 atoms): 821 s on 16 vCPUs (AMD EPYC).", "search for the step's paths with the learned potential PET-MAD and D3(BJ) (143 atoms): 2,270 s on 16 vCPUs (Intel Xeon).", "starts for a second search with the learned potential PET-MAD and D3(BJ) (143 atoms): 300 s on 8 vCPUs (Intel Xeon).", "searches for saddles and their ends with a learned potential, and not DFT (143 atoms): 83 s on one shared H100.", "single points on a second search's paths with the learned potential PET-MAD and D3(BJ) (143 atoms): 55 s on 4 vCPUs (AMD EPYC).", "first guesses at the step's saddles with the learned potential PET-MAD and D3(BJ) (143 atoms): 237 s on 16 vCPUs (Intel Xeon).", "relaxations with a learned potential, and not DFT (143 atoms): 26 s on one shared H100.", "checks of the proposed structures with the learned potential PET-MAD and D3(BJ) (143 atoms): 34 s on 8 vCPUs (AMD EPYC).", "search for adsorbed complexes with the learned potential PET-MAD and D3(BJ) (143 atoms): 403 s on 16 vCPUs (Intel Xeon).", "single points of a molecule or a capped cluster in HSE06-D3(BJ), ωB97M-V, r²SCAN+rVV10, in a triple-zeta basis, in PySCF, 2 runs (2 to 28 atoms): 6 to 297 s each on 8 vCPUs (AMD EPYC).", "single points of a molecule or a capped cluster in HSE06-D3(BJ), ωB97M-V, r²SCAN+rVV10, in a triple-zeta basis, in PySCF, 3 runs (30 atoms): 265 to 294 s each on 16 vCPUs (Intel Xeon)."]}